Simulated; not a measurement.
{"formula": "YAl3C3", "space_group": "P6_3/mmc", "property": "orbital make-up of the electronic states", "method": {"name": "r²SCAN, with Löwdin's projections of the states", "program": "our DFT code", "known_error": "In our tests on 61 crystals, our DFT code and VASP agreed within 0.05 eV on a centre and 1 point on a share nine times in ten, but another choice of orbitals often changes a share by 10 to 60% of itself, and typically moves a centre by 0.1 eV, or by 0.3 for an early metal's d and 0.7 for a metal's p."}, "notes": ["Our DFT code projects the states on free atoms' orbitals, made orthogonal by Löwdin's method, and our own script averages over energy, so counts and shares are approximate.", "A shell's centre is the mean energy of the middle 80% of its filled states, over all its element's atoms, and its marks are the means around their 10% and 90% points. Its count includes its share of the bonds, so a formally empty shell has one too.", "Energies are from the valence-band top, and states are counted down to −17 eV. A shell may have gaps between its marks, so its centre is a mean and needn't be a level. Weight in a distant band can pull a mark far out, and the centre too.", "The shares of the highest filled and the lowest empty state are means over any states that are degenerate with them. Those within 0.3 eV can differ, since a flatter band nearby can outweigh that state.", "The rest of the states lies in shells that aren't named, such as most elements' outer s, or in no orbital, as between the atoms. Most metals' empty p shells aren't projected on, so their neighbours' counts and shares take in part of that weight.", "The d shell of Y is wide enough to take in part of the neighbours' states, so its weight in the filled states can be too high.", "The remaining notes are on the crystal's structure and ground state.", "In an intermetallic compound, boride, carbide or silicide of a transition metal, the gap in r²SCAN can be too wide as well as too narrow."], "values": {"filled_shells": {"Y 4d": {"electrons_per_atom": 1.9, "centre_eV": null, "lower_mark_eV": null, "upper_mark_eV": -1.3}, "Al 3p": {"electrons_per_atom": 1.5, "centre_eV": null, "lower_mark_eV": null, "upper_mark_eV": -1.9}, "C 2p": {"electrons_per_atom": 3.8, "centre_eV": -2.9, "lower_mark_eV": -5.8, "upper_mark_eV": -1.1}}, "shares_within_0.3_eV_of_the_valence_band_top_percent": {"C 2p": 90, "Al 3p": 2, "Y 4d": 2, "the rest": 5}, "shares_within_0.3_eV_of_the_conduction_band_bottom_percent": {"Y 4d": 59, "C 2p": 15, "Al 3p": 11, "the rest": 15}, "shares_of_the_highest_filled_state_percent": {"C 2p": 95, "the rest": 5}, "shares_of_the_lowest_empty_state_percent": {"Y 4d": 60, "C 2p": 12, "Al 3p": 11, "the rest": 17}}, "structure": {"cell": {"a": 3.421, "c": 17.275}, "sites": [["Y", "2a", 0, 0, 0], ["Al", "2c", "1/3", "2/3", 0.25], ["Al", "4f", "1/3", "2/3", 0.6342], ["C", "2d", "1/3", "2/3", 0.75], ["C", "4f", "1/3", "2/3", 0.0935]], "relaxed_in": "r²SCAN", "starting_structure": "a calculated one from the Materials Project"}, "ground_state": {"method": "r²SCAN", "program": "our DFT code", "energy_above_hull_meV_per_atom": 0, "magnetic_order": "none"}, "notes_on_the_results": {"notes": ["Part of Y 4d lies far down, among the s bands, which pull its lower mark down to −10.1 eV, and can pull its centre too, which comes out at −3.72 eV, so neither is given as a value.", "Part of Al 3p lies far down, among the s bands, which pull its lower mark down to −12.1 eV, and can pull its centre too, which comes out at −6.13 eV, so neither is given as a value."]}, "run_times": {"this_property": ["Our DFT code, r²SCAN single point with density of states (14 atoms, 300 k-points, 1,444-point k-mesh for the density of states): 5 s on 16 vCPUs (AMD EPYC)."]}}